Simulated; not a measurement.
{"property": "how strain changes a hop's barrier", "host": "zinc-blende CdTe", "formula": "CdTe", "defect": "an interstitial He", "symbol": "He_i", "method": "Plane-wave PAW DFT, in a supercell of 256 sites with one k-point away from Γ, Gaussian smearing of 0.01 eV and no symmetry, at 0 K and without vibrations, dispersion or spin–orbit coupling. The starts are the lowest form and the highest saddle of the lowest path for long-range travel that a search with elastic bands had found in r²SCAN, without strain and with an older build. r²SCAN relaxed the atoms to 0.005 eV/Å without strain, and to 0.01 at each strain of the series. The saddle, to twice those forces, came from a minimum-mode search that tested its curvature and order once but not its ends, and was mostly followed by relaxations across that mode and our own Newton steps along it. HSE06 and PBEsol each moved the atoms again, without strain. Each method has its own lattice and elastic constants, and its cutoff's middle is 450 eV in r²SCAN, 390 eV in HSE06 and 390 eV in PBEsol. Each relaxed cell was searched for lower electronic states. A strained one starts from the unstrained structure and magnetic order, so another form may come lower under strain. Dipoles come from the stress less the perfect supercell's, averaged over the defect's own symmetry.", "known_error": "This kind missed its check against measurements. The main methods missed five measured migration volumes, all small, by 93% of their mean size on average. Only one was in a host with a gap, germanium, where r²SCAN has the right sign but over twice the size. No saddle's anisotropy was checked. A migration volume can depend on the supercell's size, mostly in oxides and Ge. In r²SCAN a larger supercell changed 13 of 77 migration volumes by over 10% and 0.5 Å³, with a median of 19% among those. Ten of them were among the 32 in oxides, and two among the five in Ge.", "definitions": "Strain and stress are positive in tension. The conventional cell's a lies along x and its b in the plane of x and y, and tensors are listed as xx, yy, zz, yz, xz and xy. The elastic dipole is minus the formation energy's slope in the strain, with the atoms' chemical potentials fixed. The relaxation volume is that energy's slope in the pressure, where 1 Å³ is 6.24 meV/GPa. It's the crystal's change of volume at a fixed number of sites. An atom's listed neighbours are only its nearest, and may leave out bonds that are over about a tenth longer. The barrier is the saddle's energy over the lowest form's, which needn't lie beside it, and leaves out the defect's formation. The migration dipole is the saddle's less the mean over the lowest form's orientations, and a positive migration volume means that pressure raises the barrier. Under biaxial strain the crystal is a film on the named plane with a free face, and under uniaxial stress a bar along the named direction with free sides, both by linear elasticity. Slopes are for the printed orientation under each equivalent plane or direction. The series takes at each sign the one that lowers the energy most, as if the defect could turn, and does so for the form and the saddle separately, so it gives the easiest copy of this hop, which needn't be enough for long-range travel. The barrier's slopes hold only while a strain splits the lowest form's orientations by less than kT.", "notes": ["Another form lay within 0.15 eV of the lowest, and could fall below it under strain.", "This charge needn't be the stable one at a given Fermi level."], "host_crystal": {"space_group": "F-43m", "a_b_c_Å": {"r²SCAN": [6.557, 6.557, 6.557], "HSE06": [6.564, 6.564, 6.564], "PBEsol": [6.489, 6.489, 6.489]}, "volume_per_atom_Å3": {"r²SCAN": 35.25, "HSE06": 35.35, "PBEsol": 34.16}, "bulk_modulus_GPa": {"r²SCAN": 40, "HSE06": 40, "PBEsol": 41}, "elastic_constants_in_r²SCAN_GPa": {"C11": 52, "C12": 35, "C44": 20}, "band_gap_eV": {"r²SCAN": 1.17, "HSE06": 1.5, "PBEsol": 0.65}, "gap_under_pressure_meV_per_GPa": {"r²SCAN": 79.7, "HSE06": 86.0, "PBEsol": 70.5}}, "lowest_form": {"charge": 0, "net_spin_μB": 0, "structure_in_r²SCAN": {"point_group_within_0.04_Å": "-43m", "in_words": "One He lies between the sites, with 4 Cd at 2.89 Å and 6 Te at 3.28 Å.", "nearest_atoms_Å": ["He 0.00 0.00 0.00", "Cd 1.67 -1.67 1.67", "Cd -1.67 1.67 1.67", "Cd -1.67 -1.67 -1.67", "Cd 1.67 1.67 -1.67", "Te -3.28 0.00 0.00", "Te 0.00 -3.28 0.00", "Te 3.28 0.00 0.00", "Te 0.00 3.28 0.00", "Te 0.00 0.00 3.28", "Te 0.00 0.00 -3.28"]}, "Bader_charges_and_volumes_in_r²SCAN": "He -0.05 e and 8.4 Å³; the perfect host's Cd +0.62 e and 24.9 Å³; the perfect host's Te -0.62 e and 45.6 Å³", "elastic_dipole_eV": {"r²SCAN": [0.9, 0.9, 0.9, 0.0, 0.0, 0.0], "HSE06": [0.9, 0.9, 0.9, 0.0, 0.0, 0.0], "PBEsol": [0.9, 0.9, 0.9, 0.0, 0.0, 0.0]}, "relaxation_volume_Å3": {"r²SCAN": 3.7, "HSE06": 3.8, "PBEsol": 3.6}}, "saddle": {"charge": 0, "net_spin_μB": 0, "structure_in_r²SCAN": {"point_group_within_0.04_Å": "3m", "in_words": "One He lies between the sites, with 3 Cd at 2.79 Å and 3 Te at 2.80 Å.", "nearest_atoms_Å": ["He 0.00 0.00 0.00", "Cd 2.56 -0.78 0.78", "Cd -0.78 2.56 0.78", "Cd -0.78 -0.78 -2.56", "Te -2.44 0.97 -0.97", "Te 0.97 0.97 2.44", "Te 0.97 -2.44 -0.97"]}, "Bader_charges_and_volumes_in_r²SCAN": "He -0.06 e and 8.2 Å³", "elastic_dipole_eV": {"r²SCAN": [1.7, 1.7, 1.7, 0.9, 0.9, -0.9], "HSE06": [1.7, 1.7, 1.7, 0.8, 0.8, -0.8], "PBEsol": [1.7, 1.7, 1.7, 0.8, 0.8, -0.8]}, "relaxation_volume_Å3": {"r²SCAN": 6.8, "HSE06": 7.0, "PBEsol": 6.4}}, "hop": {"largest_moves_between_its_ends": "He by (-1.6, -1.6, 1.7) Å", "barrier_eV": {"r²SCAN": 0.41, "HSE06": 0.38, "PBEsol": 0.37}, "migration_dipole_eV": {"r²SCAN": [0.8, 0.8, 0.8, 0.9, 0.9, -0.9], "HSE06": [0.8, 0.8, 0.8, 0.8, 0.8, -0.8], "PBEsol": [0.7, 0.7, 0.7, 0.8, 0.8, -0.8]}, "migration_volume_Å3": {"r²SCAN": 3.0, "HSE06": 3.1, "PBEsol": 2.9}, "slopes_of_the_barrier": {"meV_per_%_of_biaxial_strain": {"(0 0 1), (0 1 0), (1 0 0)": {"r²SCAN": -5, "HSE06": -5, "PBEsol": -5}}, "meV_per_%_of_strain_under_uniaxial_stress": {"[1 1 0], [1 0 -1], [0 1 -1]": {"r²SCAN": 6, "HSE06": 6, "PBEsol": 6}, "[1 -1 0], [0 1 1], [1 0 1]": {"r²SCAN": -11, "HSE06": -11, "PBEsol": -11}}}, "classical_rates_with_an_assumed_prefactor_of_1e13_per_s": {"at_400_°C": {"log10_of_hops_per_s": {"r²SCAN": 10.0, "HSE06": 10.2, "PBEsol": 10.3}, "factor_at_1_GPa_of_pressure": {"r²SCAN": 0.72, "HSE06": 0.71, "PBEsol": 0.73}, "range_of_the_methods_in_decades": 0.3}}}, "agreement_of_the_methods": "Each of the defect's volumes and slopes has 3 methods. Of the 4 that aren't close to zero, they agree on every sign, and their range is a median 7% of the largest size.", "series_in_r²SCAN": {"hydrostatic_pressure": {"volume_change_%": [-1.5, 0.0, 1.5], "pressure_GPa": [0.63, 0.0, -0.58], "lowest_form": {"change_in_formation_energy_meV": [14, 0, -14], "mean_distance_from_He_to_its_4_nearest_Cd_Å": [2.875, 2.889, 2.904]}, "saddle": {"change_in_formation_energy_meV": [26, 0, -25], "mean_distance_from_He_to_its_3_nearest_Cd_Å": [2.775, 2.789, 2.802]}, "barrier_eV": [0.417, 0.405, 0.394]}, "biaxial_strain_on_(0 0 1)_unless_another_is_named": {"strain_%": [-2.0, -1.0, 0.0, 1.0, 2.0], "stress_GPa": [-0.84, -0.41, 0.0, 0.38, 0.74], "volume_change_per_unit_strain": 0.65, "lowest_form": {"change_in_formation_energy_meV": [18, 8, 0, -5, -6], "mean_distance_from_He_to_its_4_nearest_Cd_Å": [2.878, 2.883, 2.889, 2.895, 2.901]}, "saddle": {"change_in_formation_energy_meV": [23, 11, 0, -11, -21], "mean_distance_from_He_to_its_3_nearest_Cd_Å": [2.775, 2.782, 2.789, 2.796, 2.803]}, "barrier_eV": [0.41, 0.409, 0.405, 0.399, 0.39]}, "uniaxial_stress_along_[1 1 0]_unless_another_is_named": {"strain_%": [-1.0, 0.0, 1.0], "stress_GPa": [-0.4, 0.0, 0.39], "volume_change_per_unit_strain": 0.33, "lowest_form": {"change_in_formation_energy_meV": [4, 0, -3], "mean_distance_from_He_to_its_4_nearest_Cd_Å": [2.886, 2.889, 2.892]}, "saddle": {"direction": ["[1 1 0]", null, "[1 -1 0]"], "change_in_formation_energy_meV": [-3, 0, -14], "mean_distance_from_He_to_its_3_nearest_Cd_Å": [2.787, 2.789, 2.794]}, "barrier_eV": [0.399, 0.405, 0.394]}}, "run_times": ["r²SCAN relaxation and search for lower states of the perfect supercell, in the DFT code (256 atoms): 874 s on 32 vCPUs (Intel Xeon).", "r²SCAN relaxation and search for lower states, in the DFT code (257 atoms): 734 s on 32 vCPUs (AMD EPYC 9755).", "r²SCAN relaxations and searches for lower states under strain of the perfect supercell, in the DFT code, 4 runs (256 atoms): 649 to 2,309 s each on 32 vCPUs (AMD EPYC, AMD EPYC 9755).", "r²SCAN relaxations and searches for lower states under strain, in the DFT code (257 atoms): 6,077 s on 32 vCPUs (AMD EPYC 9755).", "r²SCAN saddle search and search for lower states, in the DFT code (257 atoms): 2,375 s on 32 vCPUs (AMD EPYC 9755).", "r²SCAN saddle searches and searches for lower states under strain, in the DFT code (257 atoms): 4,694 s on 32 vCPUs (Intel Xeon 6975P-C).", "HSE06 relaxation and search for lower states of the perfect supercell, in the DFT code (256 atoms): 171 s on one H100.", "HSE06 relaxation and search for lower states, in the DFT code (257 atoms): 161 s on one H100.", "HSE06 saddle search and search for lower states, in the DFT code (257 atoms): 189 s on one H100.", "PBEsol relaxation and search for lower states of the perfect supercell, in the DFT code (256 atoms): 576 s on 32 vCPUs (AMD EPYC 9755).", "PBEsol relaxation and search for lower states, in the DFT code (257 atoms): 484 s on 32 vCPUs (Intel Xeon 6975P-C).", "PBEsol saddle search and search for lower states, in the DFT code (257 atoms): 547 s on 32 vCPUs (Intel Xeon 6975P-C)."]}